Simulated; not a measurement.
{"formula": "Sr2Ag(PO4)2", "space_group": "C2/m", "property": "phonon spectrum", "method": {"name": "harmonic phonons by finite displacements in r²SCAN", "program": "The DFT code for the forces and phonopy 4.13 for the interpolation, with our own scripts for the force constants and sums", "known_error": "In our tests of r²SCAN on magnetic insulators, mostly with a U, the highest optical frequency at Γ, without any longitudinal shift, was typically 1% from the measured one and at worst 35% (17 crystals), and the entropy, which lacks the spins' part, up to 22% too low (4)."}, "notes": ["The force constants are from frozen waves at 8 distinct wavevectors, on a superlattice that is at least 10 Å across.", "Its magnetic state has less symmetry than its space group, as has any distortion that comes with it, which can split modes, and where it makes two kinds of one named point, the softer is listed.", "The LO–TO splitting is from Born charges and ε∞ found by perturbation theory with PBEsol+U, on the crystal as relaxed in PBEsol+U, with a U of 5 eV on Ag, so the longitudinal modes and the highest frequency are less sure than the rest.", "The optical frequencies at Γ are without the shift of the longitudinal modes.", "The sums over the modes are given whether or not the crystal survives to each temperature, and leave out anharmonicity, thermal expansion and the spins' part.", "An instability between the calculated wavevectors could be missed, as could a weak one to a uniform strain.", "The Debye temperature is that of a Debye spectrum with the same mean frequency, and can lie far from the usual one, which rests on the sound waves.", "The dispersion's lines are in the reciprocal axes of the conventional cell, and run from Γ up to the wave that doubles the primitive cell. A point with * is interpolated, which is least sure for the lowest branches, and can make a real mode imaginary. At ζ = 0 the longitudinal modes have their shift for that direction. The moments make some equivalent directions unlike. Each line is only one of those, and its indices don't say which.", "Wavevectors q are in the reciprocal axes of the conventional cell.", "The remaining notes are on the crystal's structure and ground state.", "r²SCAN can choose the wrong magnetic order, or give one to a crystal that really has none."], "caution": "The crystal's structure or ground state is in some doubt; see the notes after the results.", "structure": {"cell": {"a": 11.746, "b": 5.24, "c": 6.52, "beta": 105.82}, "sites": [["Ag", "2a", 0, 0, 0], ["Sr", "4i", 0.33, 0, 0.2847], ["P", "4i", 0.3509, 0, 0.7846], ["O", "4i", 0.2286, 0, 0.6227], ["O", "4i", 0.4498, 0, 0.6754], ["O", "8j", 0.1424, 0.2636, 0.0667]], "relaxed_in": "r²SCAN", "starting_structure": "a calculated one, made by putting other elements into a structure from the Materials Project or the Crystallography Open Database and relaxing it with the learned potential PET-OMat"}, "values": {"has_imaginary_modes": false, "highest_frequency_cm-1": 1147, "optical_frequencies_at_gamma_cm-1": [83, 98, 99, 109, 128, 135, 139, 140, 171, 174, 180, 181, 212, 215, 238, 274, 277, 298, 410, 441, 449, 456, 533, 541, 542, 564, 604, 606, 920, 928, 934, 934, 1019, 1057, 1093, 1113], "highest_longitudinal_frequency_at_gamma_cm-1": 1130, "frequencies_at_zone_boundary_cm-1": {"q = (0, 0, 1/2)": [42, 57, 63, 79, 91, 106, 110, 133, 134, 141, 159, 173, 176, 194, 198, 213, 222, 228, 268, 285, 310, 420, 428, 441, 455, 532, 549, 549, 568, 611, 613, 920, 928, 933, 937, 1065, 1070, 1101, 1116], "q = (1, 0, 1/2)": [51, 73, 75, 94, 106, 117, 129, 131, 144, 146, 174, 178, 179, 180, 180, 197, 222, 226, 252, 275, 315, 408, 417, 424, 480, 536, 540, 544, 570, 600, 629, 921, 924, 933, 935, 1019, 1057, 1102, 1147], "q = (1/2, 1/2, 0)": [58, 73, 82, 84, 102, 108, 113, 126, 143, 154, 159, 167, 168, 191, 202, 220, 228, 245, 270, 280, 295, 408, 422, 456, 476, 531, 553, 558, 561, 586, 606, 921, 927, 942, 965, 1025, 1026, 1098, 1118], "q = (1/2, 1/2, 1/2)": [64, 85, 98, 99, 110, 119, 130, 133, 134, 159, 163, 166, 167, 175, 198, 218, 231, 249, 275, 276, 295, 399, 411, 454, 476, 532, 550, 553, 564, 594, 609, 922, 927, 940, 963, 1021, 1032, 1094, 1126], "q = (1, 0, 0)": [65, 68, 81, 83, 83, 98, 106, 119, 133, 152, 159, 166, 168, 183, 191, 206, 221, 224, 262, 288, 316, 415, 424, 429, 480, 531, 552, 552, 561, 596, 620, 922, 924, 934, 935, 1034, 1052, 1107, 1141]}, "dispersion_cm-1": {"(ζ, 0, 0)": {"ζ = 0": [0, 0, 0, 83, 98, 99, 109, 128, 135, 140, 141, 171, 180, 181, 187, 215, 231, 238, 274, 277, 313, 410, 441, 450, 456, 541, 542, 546, 564, 606, 607, 920, 928, 934, 936, 1031, 1057, 1113, 1120], "ζ = 1/2*": [39, 41, 78, 86, 90, 94, 108, 114, 120, 158, 158, 168, 174, 180, 188, 215, 222, 226, 272, 283, 314, 414, 424, 443, 472, 534, 548, 549, 563, 599, 615, 921, 926, 934, 935, 1032, 1055, 1107, 1133], "ζ = 1": [65, 68, 81, 83, 83, 98, 106, 119, 133, 152, 159, 166, 168, 183, 191, 206, 221, 224, 262, 288, 316, 415, 424, 429, 480, 531, 552, 552, 561, 596, 620, 922, 924, 934, 935, 1034, 1052, 1107, 1141]}, "(0, ζ, 0)": {"ζ = 0": [0, 0, 0, 83, 98, 109, 109, 128, 135, 139, 147, 171, 174, 181, 183, 212, 215, 238, 277, 296, 298, 410, 441, 449, 460, 533, 541, 553, 564, 604, 606, 928, 934, 934, 985, 1019, 1057, 1093, 1113], "ζ = 1/2*": [50, 74, 80, 84, 99, 105, 130, 134, 140, 145, 157, 164, 170, 192, 203, 221, 228, 244, 270, 280, 294, 408, 423, 456, 476, 530, 553, 557, 563, 586, 606, 920, 928, 942, 965, 1024, 1028, 1097, 1119], "ζ = 1": [65, 68, 81, 83, 83, 98, 106, 119, 133, 152, 159, 166, 168, 183, 191, 206, 221, 224, 262, 288, 316, 415, 424, 429, 480, 531, 552, 552, 561, 596, 620, 922, 924, 934, 935, 1034, 1052, 1107, 1141]}, "(0, 0, ζ)": {"ζ = 0": [0, 0, 0, 83, 98, 99, 109, 128, 135, 140, 142, 171, 180, 181, 183, 215, 238, 261, 274, 277, 302, 410, 441, 451, 456, 541, 542, 548, 564, 606, 613, 920, 928, 934, 936, 1057, 1070, 1103, 1113], "ζ = 1/4*": [22, 34, 62, 77, 101, 101, 105, 117, 143, 143, 151, 172, 175, 188, 189, 212, 230, 249, 272, 280, 306, 413, 441, 442, 455, 535, 547, 548, 567, 608, 613, 920, 928, 934, 937, 1061, 1070, 1102, 1115], "ζ = 1/2": [42, 57, 63, 79, 91, 106, 110, 133, 134, 141, 159, 173, 176, 194, 198, 213, 222, 228, 268, 285, 310, 420, 428, 441, 455, 532, 549, 549, 568, 611, 613, 920, 928, 933, 937, 1065, 1070, 1101, 1116]}}, "density_of_states": {"bin_width_cm-1": 100, "percent_of_modes": [12, 26, 15, 1, 10, 12, 3, 0, 0, 10, 7, 3]}, "mean_frequency_cm-1": 427, "mean_frequency_by_element_cm-1": {"Ag": 152, "Sr": 128, "P": 629, "O": 485}, "debye_temperature_of_the_mean_frequency_K": 818, "widest_gap_cm-1": 291, "branch_groups": [{"branches": 21, "range_cm-1": [0, 317], "kinetic_energy_percent": {"O": 48, "Sr": 28, "Ag": 14}}, {"branches": 4, "range_cm-1": [399, 480], "kinetic_energy_percent": {"O": 97}}, {"branches": 4, "range_cm-1": [530, 570], "kinetic_energy_percent": {"O": 75, "P": 24}}, {"branches": 2, "range_cm-1": [586, 629], "kinetic_energy_percent": {"O": 79, "P": 19}}, {"branches": 4, "range_cm-1": [920, 985], "kinetic_energy_percent": {"O": 78, "P": 22}}, {"branches": 2, "range_cm-1": [1019, 1076], "kinetic_energy_percent": {"O": 59, "P": 41}}, {"branches": 2, "range_cm-1": [1093, 1147], "kinetic_energy_percent": {"O": 57, "P": 43}}], "zero_point_energy_meV_per_atom": 79.3, "vibrational_free_energy_meV_per_atom": {"50 K": 79, "100 K": 77, "200 K": 66, "298 K": 48, "600 K": -40, "1000 K": -210}, "vibrational_entropy_J_per_K_mol_atoms": {"50 K": 1.9, "100 K": 6.3, "200 K": 14.3, "298 K": 20.7, "600 K": 34.7, "1000 K": 46.5}, "isochoric_heat_capacity_J_per_K_mol_atoms": {"50 K": 4.0, "100 K": 8.9, "200 K": 14.3, "298 K": 17.5, "600 K": 22.1, "1000 K": 23.8}, "isochoric_specific_heat_at_298_K_J_per_g_K": 0.482, "mean_on_site_force_constant_N_per_m": {"Ag": 221, "Sr": 100, "P": 981, "O": 316}, "rms_displacement_along_one_axis_at_298_K_Å": {"Ag": 0.094, "Sr": 0.097, "P": 0.086, "O": 0.11}, "rms_displacement_along_one_axis_at_0_K_Å": {"Ag": 0.039, "Sr": 0.042, "P": 0.043, "O": 0.061}, "rms_displacement_by_axis_at_298_K_Å": {"Ag": {"a": 0.086, "b": 0.081, "c": 0.115}, "Sr": {"a": 0.091, "b": 0.11, "c": 0.092}, "P": {"a": 0.081, "b": 0.088, "c": 0.088}, "O": {"a": 0.099, "b": 0.118, "c": 0.113}}}, "ground_state": {"method": "r²SCAN", "program": "dft", "energy_above_hull_meV_per_atom": 4, "magnetic_order": "antiferromagnetic"}, "notes_on_the_results": {"notes": ["The zone's boundary is listed only where a wave doubles the cell. The softest mode there has 49% of its kinetic energy on Sr, 22% on Ag and 20% on O, and moves the atoms mostly along b.", "The forces are those of its calculated antiferromagnetic order at 0 K.", "The remaining notes are on the crystal's structure and ground state.", "Without a U, the gap in r²SCAN of a compound with moments on an open d shell can be several times too narrow."]}, "run_times": {"this_property": ["r²SCAN single point, 190 runs (spin-polarised): from 35 s (26 atoms, 192 k-points) to 2.3 min (52 atoms, 96 k-points) on 16 vCPUs, summing to 4.2 h.", "PBEsol+U single point, 4 runs (26 atoms, spin-polarised): from 12 s (32 k-points) to 26 s (128 k-points) on 16 vCPUs, summing to 74 s.", "PBEsol+U search for the lowest filling of the orbitals (26 atoms, 8 k-points, spin-polarised, light settings): 17 s on 4 vCPUs (AMD EPYC).", "PBEsol+U relaxation (26 atoms, 60 k-points, spin-polarised, 6 steps): 28 s on 16 vCPUs (AMD EPYC).", "PBEsol+U single point with band energies, 3 runs (26 atoms, 108 k-points, spin-polarised): from 27 s (bands at 15 k-points) to 54 s (bands at 224 k-points) on 16 vCPUs (AMD EPYC), summing to 2.0 min.", "PBEsol+U DFPT permittivity and Born charges with their ground state (26 atoms, 75 k-points, further k-points of its own for the field's response, spin-polarised): 2.6 min on 16 vCPUs (AMD EPYC).", "phonopy, phonon spectrum and thermal properties from given force constants (13 atoms): 6 s on 4 vCPUs (AMD EPYC).", "phonopy, phonon density of states from given force constants (13 atoms): 3 s on 4 vCPUs (AMD EPYC).", "phonopy, phonon dispersion from given force constants (13 atoms): 2 s on 4 vCPUs (AMD EPYC).", "Together these used 69 vCPU-hours."]}}